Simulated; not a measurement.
{"formula": "LuFe2O4", "space_group": "R-3m", "property": "sound speeds, the Debye temperature, and rough estimates of the thermal conductivity", "method": {"name": "Christoffel's equation for sound, starting from the crystal as relaxed in r²SCAN+D3", "program": "dft", "run_in": "r²SCAN+D3", "by_quantity": ["Debye temperature, longitudinal speed of sound, transverse speed of sound: r²SCAN+D3, from the elastic constants"], "in_general": "The elastic constants, from strained cells in the ground state's own method, give the speeds and the Debye temperature. Cahill's model gives the conductivity of a glass, and Slack's formula a rough one for the crystal, with no scattering calculated and the anharmonicity guessed from Poisson's ratio. In our test on 51 measured crystals, with r²SCAN's elastic constants, Slack's was typically off by a factor of 2.6, either way. The ground state's own program gives the stresses. Our own scripts fit the elastic constants to them, and apply the published formulas."}, "caution": "Some of these results are doubtful; see the notes after them.", "structure": {"cell": {"a": 3.412, "c": 24.901}, "sites": [["Lu", "3a", 0, 0, 0], ["Fe", "6c", 0, 0, 0.2127], ["O", "6c", 0, 0, 0.1272], ["O", "6c", 0, 0, 0.2916]], "relaxed_in": "r²SCAN+D3", "starting_structure": "a calculated one from the Materials Project"}, "values": {"longitudinal_sound_speed_of_a_polycrystal_in_km/s": 6.02, "shear_sound_speed_of_a_polycrystal_in_km/s": 2.97, "Debye_mean_of_the_sound_speeds_in_km/s": 3.33, "highest_sound_speed_in_any_direction_in_km/s": 6.14, "lowest_sound_speed_in_any_direction_in_km/s": 2.85, "acoustic_impedance_of_a_polycrystal_in_MRayl": 41.9, "Debye_temperature_from_the_elastic_constants_in_K": 433, "least_lattice_thermal_conductivity_at_300_K_by_Cahill's_model_in_W/(m_K)": 1.08, "lattice_thermal_conductivity_at_300_K_by_Slack's_formula_in_W/(m_K)": 6.1}, "notes_on_the_results": {"notes": ["Sound, from the elastic constants by the DFT code's r²SCAN+D3: in a polycrystal 6.02 km/s lengthwise and 2.97 in shear, from a bulk modulus of 171 GPa, a shear modulus of 61.2 GPa and a density of 6.96 g/cm³. Its acoustic impedance is 41.9 MRayl.", "The three waves' speeds in km/s are 6.09, 3.11 and 2.85 along a; 5.77, 3.07 and 3.07 along c. Over all directions they range from 2.85 to 6.14.", "Debye temperature: 433 K, from a mean speed of 3.33 km/s, which is over the single crystal's directions and weights the slowest waves most.", "Cahill's model gives 1.08 W/(m K) at 300 K for the conductivity that its lattice would have as a glass, which is roughly the least that it could have.", "Slack's formula gives 6.1 W/(m K) at 300 K, for 7 atoms in the primitive cell and a Grüneisen parameter of 2.05, which is only guessed from Poisson's ratio, 0.34. No scattering of phonons was calculated."], "on_the_method": {"caveats": ["D3's coefficients change steeply with this crystal's size, which may have given it a false cell, energy, modulus or magnetic order."]}}, "run_times": {"this_calculation": ["r²SCAN+D3 relaxation in a fixed cell for the elastic constants, 9 runs (28 atoms, 392 k-points, spin-polarised): from 2.8 min (3 steps) to 15 min (7 steps) on 16 vCPUs (AMD EPYC), summing to 70 min."]}}